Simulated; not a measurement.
{"formula": "U3ZrSb5", "space_group": "P6_3/mcm", "property": "pair of antisites", "of": {"defect": "U and Zr on each other's sites", "charge": 0}, "method": {"name": "r²SCAN+rVV10 supercell, relaxed in a fixed cell", "program": "dft", "known_error": "It wasn't checked against measurement; in our tests larger cells changed it by up to 0.52 eV, and may change it by more where the two atoms aren't neighbours or leave their sites."}, "notes": ["Two nearby atoms of unlike elements, from among Sb, U and Zr, were exchanged in an antiferromagnetic supercell of 72 atoms that repeats every 11.2 Å, and all atoms were relaxed in the fixed cell.", "An element's sites are numbered in the order in which the structure lists them.", "The values leave out spin–orbit coupling.", "The remaining notes are on the crystal's structure and ground state.", "A partly filled 5f shell has several states in r²SCAN, and a calculation can end in one that is up to 0.1 eV per atom above the lowest, with another gap and another ranking of the magnetic orders. In our tests, r²SCAN's volumes for metals with moments on uranium ran from 4% too small to 7% too large.", "DFT can miss strong correlation in the 5f bands of uranium, so the real states at the Fermi level may be quite different.", "r²SCAN+rVV10 can give a metal moments that are too large, or that the real one lacks, and can choose the wrong order."], "caution": "Some of these results are doubtful; see the notes after them.", "structure": {"cell": {"a": 9.331, "c": 6.21}, "sites": [["U", "6g", 0.3868, 0, 0.25], ["Zr", "2b", 0, 0, 0], ["Sb", "4d", "1/3", "2/3", 0], ["Sb", "6g", 0.7309, 0, 0.25]], "relaxed_in": "r²SCAN+rVV10", "starting_structure": "a calculated one from the Materials Project"}, "values": {"energy_to_exchange_two_nearby_atoms_eV": 1.57}, "ground_state": {"method": "r²SCAN+rVV10", "program": "dft", "energy_above_hull_meV_per_atom": 0, "magnetic_order": "antiferromagnetic", "kind_of_order_is_decided_in_this_method": false}, "notes_on_the_results": {"notes": ["Those differ slightly, which adds to the error of any difference between the runs, and can by itself fail a check.", "The cheapest pair is U–Zr (3.93 Å), whose exchange takes 1.57 eV.", "The mean distance to the atoms that were nearest to each site goes from 3.26 to 3.19 Å with Zr on U's site (9 Sb, which end at 3.10 to 3.30 Å) and from 2.99 to 3.05 Å with U on Zr's site (2 Zr and 6 Sb, which end at 3.00 to 3.17 Å).", "The exchanged atoms' moments: U +2.3 μB, against −2.6 on its own site. Each is counted in a sphere whose size follows the atom's shortest bond, so part of a change can come from that. It has a net moment of 5.26 μB.", "The swap is set against the supercell relaxed without it, which lies 0.13 eV under the undistorted crystal. A learned potential (PET-OMat) gave DFT its first guesses, and found no other low minimum by pushing the atoms around this pair, leaving aside any in which it goes back. Also relaxed: another U–Zr (3.93 Å), 0.07 eV higher; a third U–Zr (3.93 Å), 0.09 eV higher. Further pairs were relaxed only with that potential, which puts Sb1–U (3.29 Å), another Sb1–U (3.29 Å), Sb1–U (3.28 Å) and 21 more higher, though it can misrank them.", "The remaining notes are on the crystal's structure and ground state.", "The ground state's moments on uranium are the spins alone, without the orbital moments that spin–orbit coupling brings. The real moments on uranium, and their order, may be quite different, and in many such metals they vanish.", "The magnetic order is undecided, since the lowest states are too close to rank with confidence.", "In its magnetic order, a distortion shifts atoms by up to 0.01 Å, which is averaged out in the structure that is given."]}, "run_times": {"this_property": ["The learned potential PET-OMat, relaxations of a supercell with an antisite pair (72 atoms, 27 defect positions): 86 s on 16 vCPUs (AMD EPYC).", "r²SCAN+rVV10 relaxation in a fixed cell, 4 runs (72 atoms, 16 k-points, spin-polarised): from 21 min (6 steps) to 35 min (7 steps) on 16 vCPUs (AMD EPYC), summing to 1.8 h.", "r²SCAN+rVV10 single point, 9 runs (72 atoms, 16 k-points, spin-polarised): 9.1 to 18 min each on 16 vCPUs (AMD EPYC), summing to 1.9 h.", "r²SCAN+rVV10 single point, 4 runs (72 atoms, 96 k-points, spin-polarised): 22 min to 2.3 h each on 32 vCPUs, summing to 4.9 h.", "r²SCAN+rVV10 relaxation in a fixed cell, with its SCF unconverged (72 atoms, 16 k-points, spin-polarised): 3.7 h on 16 vCPUs (AMD EPYC).", "r²SCAN+rVV10 relaxation in a fixed cell (72 atoms, 16 k-points, spin-polarised, 5 steps): 12 h on 32 vCPUs (Intel Xeon).", "r²SCAN+rVV10 single point, 2 runs (36 atoms, spin-polarised): 11 min (32 k-points) and 47 min (192 k-points) on 16 vCPUs (AMD EPYC).", "Together these used 683 vCPU-hours.", "Its runs, timed or not, include those on the perfect crystal."]}}